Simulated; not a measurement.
{"property": "XPS core-level shifts at a defect", "host": "bixbyite Y₂O₃", "formula": "Y2O3", "space_group": "Ia-3", "defect": "F on a site of O", "symbol": "F_O(+1)", "charge": 1, "series": ["Core-level shifts of the host's atoms around a guest on a site of O in bixbyite Y₂O₃"], "method": "Every value is calculated by DFT, and not measured, in the plane-wave PAW program VASP 6.6.1. The cell has 160 sites, on a lattice from r²SCAN in our DFT code, with one mean-value k-point, a cutoff of 410 eV and the PAW files F, O and Y_sv. The start is the lowest state of this charge in an earlier search of many sites, shapes and spins, in r²SCAN and HSE06. Its relaxation is in the meta-GGA r²SCAN, as a closed shell. That state's bonds, charges and core levels are used to choose at most three atoms, within 5.5 Å of the defect. On that structure, r²SCAN, the screened hybrid HSE06 and the GGA PBEsol give each one's binding energy as the difference of two total energies (ΔSCF), without and with a whole core hole. Its electron leaves the cell, the valence electrons relax, and the atoms and the other core electrons are held. The hole has no spin, and there is no spin–orbit coupling. Such an energy holds a constant of the PAW file, so only its shift is given, from a reference in the same supercell. Our own code aligns each cell with the perfect one by its far atoms' core levels, and takes out the potential of a charged defect's images, as Kumagai and Oba's point charges (Phys. Rev. B 89, 195205) in the crystal's calculated static permittivity. Bader charges are from critic2, with the smooth valence density summed in the whole density's basins, so they can differ from all-electron ones. The warm-ups start from neutral atoms' density, which in a charged cell draws a harmless warning from VASP's mixer (BRMIX).", "definitions": "A positive shift is to a higher binding energy. It's that between two peaks of one sample, with one Fermi level, in the limit of few defects. A defect that moves the Fermi level also moves all the peaks together, which isn't counted. A charged defect's own potential is counted, with no screening by free carriers or by a nearby defect of the other sign. The initial-state part is from the Kohn–Sham core level in the ground state, and the screening part is the rest, which is negative where the electrons screen the hole better than at the reference. The final state is the one that an SCF with a closed shell reached, and there are no satellites, widths or intensities. Few atoms lie beside a dilute defect, so a shift doesn't show that its peak could be seen. A small v is a vacancy.", "lab_check": "This method missed its lab check, whose mark was a mean miss of 25%. On 36 shifts of a host's atom with one or two known bonds changed, r²SCAN's mean miss was 0.63 eV, or 56% of the measured shifts' mean size (59% in HSE06 and 52% in PBEsol). Of the 34 that were measured at 0.3 eV or more, it gave 33 the right sign and 1 almost no shift, but it gave the smaller shift of Si–H in silicon the wrong sign. All are lines of O, C, Si, Ge or As, so no metal's line was checked, and none was measured at a lone defect in a bulk crystal. They are of the same bond at a surface, at an interface or in a film, where its strain, screening and charge differ. Our shift was too large in 13 of the 14 where our defect was charged (mostly O–H), and too small in 15 of the 22 where it was neutral. On 6 shifts between two forms of a guest, mostly in heavily doped or implanted samples, r²SCAN's mean miss was 2.55 eV (89%), with every sign right. Most of that miss is from two shifts in SiO₂ between forms of opposite charge, which it made about 2.5 times too large.", "known_error": "In our tests in r²SCAN, a cell about twice as large moved 35 shifts at 16 charged defects by a mean 0.02 eV (1.5% of their mean size) and at most 0.08, and 12 shifts at 6 neutral ones by a mean 0.04 eV (6%) and at most 0.15, at a deep defect in silicon. A cutoff of 600 eV with harder PAW files for the light elements moved 20 shifts by a mean 0.01 eV (0.7%). Like atoms' core levels in the perfect cells differ by up to 0.04 eV, and mostly by under 0.01, so a shift of under 0.1 eV means little. Searching 61 defects again, with three times the random moves, found a lower state at 7 of their 183 stable charges (4%).", "notes": ["F's own line isn't given, as this defect is the reference for F's other forms in this crystal."], "lines": [{"line": "Y 3d", "atom": "Y3", "which": "the Y whose bonds the defect changes most, or one of several such, which is on or near a site of its own, 2.4 Å from the nearest part of the defect", "neighbours_in_r²SCAN": "5 O at 2.19 to 2.31 Å and 1 F at 2.39 Å", "Bader_charge_in_r²SCAN_e": 2.21, "against": "the line of Y on the same kind of site in the perfect crystal", "shift_eV": {"r²SCAN": 0.58, "HSE06": 0.61, "PBEsol": 0.55}, "shift_from_the_mean_line_of_all_its_sites_eV": {"r²SCAN": 0.55, "HSE06": 0.58, "PBEsol": 0.53}, "agreement_between_methods": "The three methods agree on the sign. They span 0.06 eV, or 10% of their mean size.", "parts_in_r²SCAN_eV": {"initial_state": 0.54, "screening": 0.04}, "alignment_and_images_included_in_r²SCAN_eV": 0.23, "reference_sites_in_r²SCAN": [{"share": 0.25, "neighbours": "6 O at 2.28 Å", "Bader_charge_e": 2.21, "shift_from_the_mean_eV": 0.08}, {"is_this_atom's": true, "share": 0.75, "neighbours": "6 O at 2.25 to 2.33 Å", "Bader_charge_e": 2.2, "shift_from_the_mean_eV": -0.03}]}, {"line": "O 1s", "atom": "O18", "which": "of the O at and around the defect, the one with the largest initial-state shift, which is on or near a site of its own, 4.6 Å from the nearest part of the defect", "neighbours_in_r²SCAN": "4 Y at 2.18 to 2.35 Å", "Bader_charge_in_r²SCAN_e": -1.45, "against": "the line of O in the perfect crystal", "shift_eV": {"r²SCAN": 0.45, "HSE06": 0.46, "PBEsol": 0.44}, "agreement_between_methods": "The three methods agree on the sign. They span 0.02 eV, or 4% of their mean size.", "parts_in_r²SCAN_eV": {"initial_state": 0.41, "screening": 0.04}, "alignment_and_images_included_in_r²SCAN_eV": 0.22, "reference_sites_in_r²SCAN": [{"neighbours": "4 Y at 2.25 to 2.33 Å", "Bader_charge_e": -1.47}]}], "structure_in_r²SCAN": {"shape": "One F lies on a 4-fold site of O, with 4 Y at 2.35 to 2.48 Å and 5 O at 2.87 to 3.02 Å.", "largest_force_eV_per_Å": 0.03, "triplet_above_the_closed_shell_at_this_structure_and_k_point_eV": 4.9, "nearest_and_most_shifted_atoms": {"columns": "atom, x, y and z (Å from the defect's middle), Bader charge (e), and initial-state shift (eV; O 1s and Y 3d) from its own site in the perfect crystal, or for one of the defect's own atoms from its reference", "rows": ["F1 0.000 0.000 0.000 -0.86 –", "Y2 -1.065 -1.184 -1.721 +2.20 +0.48", "Y3 1.732 -0.806 1.439 +2.21 +0.54", "Y4 -1.045 1.620 1.444 +2.21 +0.49", "Y5 1.351 1.589 -1.339 +2.20 +0.47", "O6 0.385 0.487 2.799 -1.47 +0.36", "O7 0.482 0.144 -2.824 -1.47 +0.37", "O8 2.854 0.468 -0.110 -1.47 +0.38", "O9 0.486 2.861 0.311 -1.47 +0.36", "O10 -2.021 -2.248 -0.028 -1.47 +0.36", "O11 0.492 -2.386 2.400 -1.47 +0.29", "O12 -2.387 0.478 -2.451 -1.47 +0.29", "O13 -2.488 0.171 2.398 -1.46 +0.30", "O14 -2.379 2.557 -0.115 -1.47 +0.30", "O15 0.361 -2.743 -2.459 -1.46 +0.28", "O16 2.806 -2.400 0.328 -1.46 +0.28", "O17 -2.500 -2.399 -2.914 -1.46 +0.37", "O18 -2.060 3.037 2.750 -1.45 +0.41", "O19 2.923 2.581 -2.452 -1.46 +0.38"]}, "primitive_cell_Å": ["5.3045 5.3045 5.3045", "5.3045 -5.3045 -5.3045", "-5.3045 5.3045 -5.3045"], "supercell_matrix": [[-1, 1, 0], [0, -1, 1], [1, 2, 1]], "nearest_image_Å": 15}, "run_times": ["r²SCAN relaxation in VASP, with core levels and a triplet's single point (160 atoms): 1,728 s on 16 vCPUs (AMD EPYC).", "r²SCAN relaxation of the perfect cell in VASP, with core levels and Bader charges (160 atoms): 566 s on 16 vCPUs (AMD EPYC).", "r²SCAN single point in VASP, and its Bader charges in critic2, 2 runs (160 atoms): 420 to 779 s each on 16 vCPUs (AMD EPYC, Intel Xeon).", "r²SCAN single points without a core hole and with each, in VASP, from a semilocal warm-up, 3 runs (160 atoms): 897 to 3,636 s each on 16 vCPUs (AMD EPYC).", "HSE06 single point without a core hole, in VASP, from a semilocal warm-up, 2 runs (160 atoms): 3,131 to 3,844 s each on 16 vCPUs (AMD EPYC).", "HSE06 single point with a core hole, in VASP, from a semilocal warm-up, 5 runs (160 atoms): 2,441 to 4,084 s each on 16 vCPUs (AMD EPYC, Intel Xeon).", "PBEsol single points without a core hole and with each, in VASP, from a semilocal warm-up, 3 runs (160 atoms): 494 to 1,736 s each on 16 vCPUs (AMD EPYC).", "PBEsol single point without a core hole, in VASP, from a semilocal warm-up (160 atoms): 256 s on 16 vCPUs (AMD EPYC)."]}